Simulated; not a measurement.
{"subject": "Diffusion of one Sb adatom on bare Ge(100), with buckled dimers (p(2×2))", "series": ["Adatoms on bare Ge(100), with buckled dimers (p(2×2)), in which the adatom changes", "Sb adatoms on bare faces of compounds and semiconductors, in which the substrate changes"], "substrate": "The cell has Ge₅₆H₁₆ and one adatom, in 11.31 × 11.31 Å at 90°, and is 25.2 Å high. The slab was cut from the bulk crystal, with 7 atomic layers and an H-capped back. The lowest 2 layers and their H are held. Its lattice constants are r²SCAN+rVV10's. The p(2×2) buckling stands in for the real face's closely related c(4×2). The clean slab was relaxed in each semilocal method, also from one random shake, after which it distorted by up to 0.13 Å in PBEsol (which lowers the cell by 0.02 eV). Each method keeps its own lowest structure, and the others' began from r²SCAN+rVV10's.", "method": {"r²SCAN+rVV10": "Plane-wave PAW in the DFT code, with a cutoff of 510 eV (the middle of a smooth one), 2 × 2 k-points shifted off Γ, Gaussian smearing of 0.01 eV extrapolated to zero, and a dipole correction. Spin is collinear, with a free moment. Each site and saddle is converged to 0.03 eV/Å on DFT's own forces, and each saddle's DFT curvature along its path is negative or nearly zero, unless a doubt says otherwise. Forces had an SCF tolerance of 1e-6 eV an atom, which is looser than the default. Each energy had the default, and the program's search for lower electronic states.", "rev-vdW-DF2": "Converged in the same way in the same cell, with a cutoff of 510 eV. Its points began at r²SCAN+rVV10's, and it had no search of its own for other sites or paths.", "PBEsol": "Converged in the same way in the same cell, with a cutoff of 510 eV. Its points began at r²SCAN+rVV10's, and it had no search of its own for other sites or paths.", "HSE06+D3(BJ)": "Single points on r²SCAN+rVV10's structures, at 510 eV, with the search for lower electronic states. D3 has its published weights, under which its coefficients can jump along a path, so the barriers are HSE06's without it. Only each route's highest saddle was repeated.", "search": "The learned potential PET-MAD-S v1.6.0, corrected to this case's 629 r²SCAN+rVV10 points, proposed the structures. From 19 unlike places it found 31 sites and traced 265 paths between sites. Exchange with the surface's atoms isn't covered. Every energy here is DFT's, but which sites a saddle joins, and the stability of each point in other directions, rest on that corrected potential. Routes that stop at a minimum beneath the surface weren't sought.", "left_out": "The energies have no zero-point or thermal part, and no spin–orbit coupling. The cell is neutral, and the surface has no defects but those named."}, "known_errors": ["Against 87 measured barriers on flat faces, mostly of metals, r²SCAN+rVV10's median error is 26% (0.08 eV), more often too high than too low, which misses our mark of 20%. Between cases that share an adatom or a substrate and differ by over 0.1 eV, it has the right order in 169 of 186 pairs, with a mean error of 47% of the mean difference. The measurements have errors too, and those of different laboratories sometimes differ severalfold. Only 9 of them aren't on metals (Ge(001), Si(001), TiO2(110), graphene), and there the median error is 31% (0.09 eV), or 26% in PBEsol.", "Against 26 measured adsorption energies of metal atoms, nearly all on metals, r²SCAN+rVV10's median error is 26% (0.53 eV; always guessing the measured median gives 15%), and it binds too strongly in 21. That misses our mark of 10%.", "A harder search from other starts, begun on another potential, was made for 19 random cases of this sort (4 slower ones, on the less symmetric faces above all, had not ended, and may do worse). It changed 1 of 18 barriers by over 0.03 eV (+0.12 eV), and 3 more had a value in only one of the searches. Rearranged structures are only met by chance, and it met one over 0.1 eV below the usual search's lowest in 4 of those cases. In one its lowest site was 0.1 eV (3%) lower.", "Thicker or wider slabs of this sort weren't tried with an adatom."], "meanings": "An adsorption energy is from the clean slab and the free atom, and is negative where the atom binds. A barrier for hopping is the highest saddle on the lowest route that was found from the adatom's lowest site to a copy of it, less that site's energy. A structure counts as rearranged, and not as a site, if an atom of the slab has left its place, or if the adatom lies over 2 Å below where it would touch the slab from above (by covalent radii).", "doubts": ["Some of these results are doubtful; see the notes after them."], "energies_eV": {"barrier for hopping, in the easiest direction": {"r²SCAN+rVV10": 0.539, "HSE06": 0.569}, "barrier for hopping, in any other direction": {"r²SCAN+rVV10": 0.83, "PBEsol": 0.692, "HSE06": 0.945}, "adsorption energy": {"r²SCAN+rVV10": -2.639, "rev-vdW-DF2": -2.796, "PBEsol": -2.85, "HSE06+D3(BJ)": -2.692}, "adsorption energy in the rearranged structure": {"r²SCAN+rVV10": -2.899}}, "not_found": ["The barrier for hopping in the easiest direction isn't given in rev-vdW-DF2, as the top of its route is a dimer's flip, which a search of its own would probably have avoided.", "The barrier for hopping in the easiest direction isn't given in PBEsol, as the top of its route is a dimer's flip, which a search of its own would probably have avoided.", "The barrier for hopping in any other direction isn't given in rev-vdW-DF2, as it didn't repeat a dimer's flip on that route, which is probably far higher."], "agreement_between_methods": ["The barrier for hopping spans 0.030 eV among these 2 methods, or 5% of their mean size.", "The adsorption energy spans 0.211 eV among these 4 methods, or 8% of their mean size.", "They agree on the sign of each energy that more than one of them gives."], "routes_in_r²SCAN+rVV10": {"barrier for hopping, in the easiest direction": "The route runs along the dimer rows. On the corrected potential the route has 5 moves, of 3.3, 4.0, 0.1, 3.3 and 0.1 Å, and advances by (5.7, 5.7) Å. A move of under 0.3 Å is the surface's own rearrangement, such as a dimer's flip.", "barrier for hopping, in any other direction": "The route runs across the dimer rows. On the corrected potential the route has 6 moves, of 3.3, 0.1, 0.1, 3.3, 0.0 and 3.1 Å, and advances by (5.7, -5.7) Å. A move of under 0.3 Å is the surface's own rearrangement, such as a dimer's flip."}, "sites_and_saddles_in_r²SCAN+rVV10": {"lowest site": {"nearest_neighbours_A": "1 Ge at 2.64, 1 Ge at 2.69, 1 Ge at 2.70", "height_over_the_clean_slab's_outermost_atom_A": 0.7, "most_displaced_atom_of_the_slab": "Ge, by 0.61 Å", "adatom's_Bader_charge_e": 0.09, "adatom's_Hirshfeld_moment_muB": -0.01, "cell's_moment_muB": 1.0, "highest_filled_and_lowest_empty_level_at_the_sampled_k_points_from_the_vacuum_eV": {"r²SCAN+rVV10": [-4.85, -4.43], "HSE06+D3(BJ)": [-4.93, -4.22]}, "atoms_around_the_adatom_A": "Sb 0.00 0.00 0.00; Ge -0.34 -2.33 -1.21; Ge 2.39 0.33 -1.19; Ge 0.41 -0.33 -2.65; Ge -1.15 1.15 -3.81; Ge -2.46 2.62 -2.31"}, "saddle of the hop in the easiest direction": {"energy_over_the_lowest_site_eV": 0.539, "nearest_neighbours_A": "1 Ge at 2.63, 1 Ge at 2.83, 1 Ge at 2.85", "height_over_the_clean_slab's_outermost_atom_A": 1.43, "most_displaced_atom_of_the_slab": "Ge, by 0.31 Å", "adatom's_Bader_charge_e": 0.17, "adatom's_Hirshfeld_moment_muB": 0.0, "adatom's_rough_share_of_the_motion_along_the_path": 0.48, "atoms_around_the_adatom_A": "Sb 0.00 0.00 0.00; Ge -0.54 -1.59 -2.02; Ge 2.12 0.93 -1.63; Ge -2.36 0.31 -1.57; Ge 1.33 -0.72 -3.29; Ge 0.56 2.79 -2.29; Ge -1.48 1.91 -3.22"}, "saddle of the hop in another direction": {"energy_over_the_lowest_site_eV": 0.83, "nearest_neighbours_A": "1 Ge at 2.68, 1 Ge at 2.72, 1 Ge at 3.12", "height_over_the_clean_slab's_outermost_atom_A": 0.65, "most_displaced_atom_of_the_slab": "Ge, by 0.94 Å, with its neighbours 1 Ge at 2.43, 1 Ge at 2.46, 1 Ge at 2.51 Å", "adatom's_Bader_charge_e": 0.1, "adatom's_Hirshfeld_moment_muB": -0.24, "cell's_moment_muB": 1.0, "highest_filled_and_lowest_empty_level_at_the_sampled_k_points_from_the_vacuum_eV": {"r²SCAN+rVV10": [-4.93, -4.56], "HSE06+D3(BJ)": [-4.98, -4.4]}, "adatom's_rough_share_of_the_motion_along_the_path": 0.27, "atoms_around_the_adatom_A": "Sb 0.00 0.00 0.00; Ge 0.83 -2.31 -1.07; Ge -2.36 0.98 -0.94; Ge 2.01 -0.48 -2.33; Ge -0.84 2.31 -2.38; Ge 0.64 0.95 -3.76"}, "other site 1": {"energy_over_the_lowest_site_eV": 0.156, "nearest_neighbours_A": "1 Ge at 2.62, 1 Ge at 2.66", "height_over_the_clean_slab's_outermost_atom_A": 1.8, "most_displaced_atom_of_the_slab": "Ge, by 0.57 Å", "adatom's_Bader_charge_e": 0.09, "adatom's_Hirshfeld_moment_muB": 0.8, "cell's_moment_muB": 1.0, "highest_filled_and_lowest_empty_level_at_the_sampled_k_points_from_the_vacuum_eV": {"r²SCAN+rVV10": [-4.92, -4.4]}, "atoms_around_the_adatom_A": "Sb 0.00 0.00 0.00; Ge -0.87 0.87 -2.32; Ge 0.89 -0.89 -2.34; Ge 2.79 0.24 -3.41; Ge -0.24 -2.79 -3.41; Ge -2.85 0.00 -3.45; Ge 0.00 2.85 -3.45"}, "other site 2": {"energy_over_the_lowest_site_eV": 0.159, "nearest_neighbours_A": "1 Ge at 2.62, 1 Ge at 2.66", "height_over_the_clean_slab's_outermost_atom_A": 1.8, "most_displaced_atom_of_the_slab": "Ge, by 0.96 Å, with its neighbours 2 Ge at 2.52, 1 Ge at 2.53 Å", "adatom's_Bader_charge_e": 0.09, "adatom's_Hirshfeld_moment_muB": 0.8, "cell's_moment_muB": 1.0, "highest_filled_and_lowest_empty_level_at_the_sampled_k_points_from_the_vacuum_eV": {"r²SCAN+rVV10": [-4.91, -4.39]}, "atoms_around_the_adatom_A": "Sb 0.00 0.00 0.00; Ge -0.85 0.86 -2.32; Ge 0.91 -0.91 -2.33; Ge -0.22 -2.80 -3.41; Ge 2.80 0.22 -3.41; Ge -2.83 -0.02 -3.46; Ge 0.02 2.83 -3.46"}, "rearranged structure": {"energy_over_the_lowest_site_eV": -0.26, "nearest_neighbours_A": "1 Ge at 2.66, 1 Ge at 2.67, 1 Ge at 2.72", "height_over_the_clean_slab's_outermost_atom_A": -0.03, "most_displaced_atom_of_the_slab": "Ge, by 4.18 Å, with its neighbours 1 Ge at 2.51, 1 Ge at 2.53, 1 Ge at 2.65 Å", "adatom's_Bader_charge_e": 0.05, "adatom's_Hirshfeld_moment_muB": 0.06, "cell's_moment_muB": 1.0, "highest_filled_and_lowest_empty_level_at_the_sampled_k_points_from_the_vacuum_eV": {"r²SCAN+rVV10": [-5.01, -4.6]}, "atoms_around_the_adatom_A": "Sb 0.00 0.00 0.00; Ge 1.80 1.18 -1.56; Ge -1.22 -1.76 -1.59; Ge -1.82 1.97 -0.42; Ge 2.76 2.83 0.07; Ge -2.87 -2.80 0.02; Ge -2.47 -0.35 -3.14; Ge 0.47 2.36 -3.23"}}, "clean_surface": {"band_edges_on_a_Γ_centred_2x2_mesh_from_the_vacuum_eV": {"r²SCAN+rVV10": [-4.95, -4.65], "HSE06+D3(BJ)": [-5.05, -4.41]}, "the_same_at_the_k_points_of_the_adatom's_runs,_which_can_miss_the_edges": {"r²SCAN+rVV10": [-5.0, -4.58], "HSE06+D3(BJ)": [-5.1, -4.34]}}, "free_atom": {"moment_muB": {"r²SCAN+rVV10": 3.0, "rev-vdW-DF2": 3.0, "PBEsol": 3.0, "HSE06+D3(BJ)": 3.0}}, "notes_on_the_results": {"doubts": ["The search in r²SCAN+rVV10 ended with a site or path that DFT hadn't converged and that might change a barrier.", "The search in r²SCAN+rVV10 stopped at its limit of paths or time, with rival routes untraced, so a barrier may be too high, and the direction that is called the easiest is only the easiest that was found.", "r²SCAN+rVV10 converged on a lower minimum than the one given, which the search's last paths don't include, so it may have missed a lower site.", "The search met a structure in which the atom has gone beneath the surface, or displaced or reacted with its atoms, and which is 0.26 eV lower in r²SCAN+rVV10. So any barriers are those of a metastable adatom, and the barrier to that structure, which wasn't calculated, may be lower.", "In r²SCAN+rVV10 a path between sites that is lower than the hop leads down into a rearranged structure, on the corrected potential. It wasn't counted as a hop, so the atom may well sink or react before it hops, and no rates are given.", "At the saddle of the hop in another direction an atom far from the adatom has moved by 0.9 Å, so its energy probably depends on the cell's size.", "At the other site 2 an atom far from the adatom has moved by 0.9 Å, so its energy probably depends on the cell's size.", "In r²SCAN+rVV10 the saddle of the hop in the easiest direction has partly filled or nearly touching levels, so the energy and moment there may depend on the cell and the k-mesh, and no polaron was sought.", "In HSE06+D3(BJ) the saddle of the hop in the easiest direction has partly filled or nearly touching levels, so the energy and moment there may depend on the cell and the k-mesh, and no polaron was sought."]}, "run_times": ["r²SCAN+rVV10 relaxation of a clean slab (72 atoms): 146 s on 16 vCPUs (AMD EPYC).", "search for sites and paths on the learned potential PET-MAD-S v1.6.0 (73 atoms): 283 s on 8 vCPUs (Intel Xeon).", "r²SCAN+rVV10 single points that steer the search in the DFT code, 120 runs (73 atoms): 13 to 37 s each on one H100.", "search for sites and paths on the learned potential PET-MAD-S v1.6.0, corrected to the DFT points so far (73 atoms): 2,333 s on 8 vCPUs (AMD EPYC).", "search for sites and paths on the learned potential PET-MAD-S v1.6.0, corrected to the DFT points so far, 16 runs (73 atoms): 1,930 to 12,579 s each on 16 vCPUs (AMD EPYC, Intel Xeon).", "r²SCAN+rVV10 points that settle a minimum, and its search for lower states, in the DFT code, 10 runs (73 atoms): 34 to 71 s each on one H100.", "r²SCAN+rVV10 points that settle a saddle, and its search for lower states, in the DFT code, 44 runs (73 atoms): 38 to 258 s each on one H100.", "r²SCAN+rVV10 single point of a clean slab, with the search for lower states, in the DFT code (72 atoms): 133 s on 16 vCPUs (AMD EPYC).", "r²SCAN+rVV10 states of a free atom in the DFT code (1 atoms): 122 s on 8 vCPUs (AMD EPYC).", "r²SCAN+rVV10 single point of a clean slab, for its band edges, in the DFT code (72 atoms): 8 s on one H100.", "rev-vdW-DF2 relaxation of a clean slab, 2 runs (72 atoms): 37 to 147 s each on 16 vCPUs (AMD EPYC).", "rev-vdW-DF2 single point of a clean slab, with the search for lower states, in the DFT code (72 atoms): 95 s on 16 vCPUs (AMD EPYC).", "rev-vdW-DF2 states of a free atom in the DFT code (1 atoms): 109 s on 8 vCPUs (Intel Xeon).", "rev-vdW-DF2 points that settle a saddle, and its search for lower states, in the DFT code, 4 runs (73 atoms): 39 to 85 s each on one H100.", "rev-vdW-DF2 points that settle a minimum, and its search for lower states, in the DFT code, 3 runs (73 atoms): 33 to 75 s each on one H100.", "PBEsol relaxation of a clean slab, 2 runs (72 atoms): 24 to 127 s each on 16 vCPUs (AMD EPYC).", "PBEsol single point of a clean slab, with the search for lower states, in the DFT code (72 atoms): 81 s on 16 vCPUs (AMD EPYC).", "PBEsol states of a free atom in the DFT code (1 atoms): 46 s on 8 vCPUs (Intel Xeon).", "PBEsol points that settle a saddle, and its search for lower states, in the DFT code, 4 runs (73 atoms): 43 to 59 s each on one H100.", "PBEsol points that settle a minimum, and its search for lower states, in the DFT code, 3 runs (73 atoms): 28 to 38 s each on one H100.", "HSE06+D3(BJ) single point of a clean slab, with the search for lower states, in the DFT code (72 atoms): 41 s on one H200.", "HSE06+D3(BJ) states of a free atom in the DFT code (1 atoms): 38 s on 8 vCPUs (Intel Xeon).", "HSE06+D3(BJ) single point of a clean slab, for its band edges, in the DFT code (72 atoms): 12 s on one H200.", "HSE06+D3(BJ) single points, with the search for lower states, in the DFT code (73 atoms): 142 s on one H100."]}